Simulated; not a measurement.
{"formula": "BaCmAgPo3", "space_group": "Cmcm", "property": "orbital make-up of the electronic states", "method": {"name": "r²SCAN+rVV10, with Löwdin's projections of the states", "program": "our DFT code", "known_error": "In our tests on 61 crystals, our DFT code and VASP agreed within 0.05 eV on a centre and 1 point on a share nine times in ten, but another choice of orbitals often changes a share by 10 to 60% of itself, and typically moves a centre by 0.1 eV, or by 0.3 for an early metal's d and 0.7 for a metal's p."}, "notes": ["Our DFT code projects the states on free atoms' orbitals, made orthogonal by Löwdin's method, and our own script averages over energy, so counts and shares are approximate.", "A shell's centre is the mean energy of the middle 80% of its filled states, over all its element's atoms, and its marks are the means around their 10% and 90% points. Its count includes its share of the bonds, so a formally empty shell has one too.", "Energies are from the valence-band top, and states are counted down to −12 eV, or −17 for Ba 5p, Cm 6d and Po 6p. A shell may have gaps between its marks, so its centre is a mean and needn't be a level. Weight in a distant band can pull a mark far out, and the centre too.", "In reality the 5f states of Cm are much changed by spin–orbit coupling and by correlation, which are left out, so their figures are only a rough guide.", "The shares of the highest filled and the lowest empty state are means over any states that are degenerate with them. Those within 0.3 eV can differ, since a flatter band nearby can outweigh that state.", "The rest of the states lies in shells that aren't named, such as most elements' outer s, or in no orbital, as between the atoms. Most metals' empty p shells aren't projected on, so their neighbours' counts and shares take in part of that weight.", "The empty d shell of Ba is projected on for the shares, and not for the counts.", "The d shells of Ba and Cm are wide enough to take in part of the neighbours' states, so their weight in the filled states can be too high.", "These states are calculated without spin–orbit coupling, which would split Ba 5p and Po 6p, and could mix or swap the make-up of the band edges.", "The remaining notes are on the crystal's structure and ground state.", "Nearly all the compounds of Cm and Po from which the hull is built are copies of like elements' compounds, so a missing competing phase is likelier than usual.", "The ground state's band edges weren't searched for again with spin–orbit coupling, so its gap with that may be too wide. The ground state's two gaps alone don't show whether spin–orbit coupling has inverted the bands.", "Without spin–orbit coupling, the gap in r²SCAN+rVV10 of a compound of Pb, Bi or Po can be far wider than the real one, as it is in PbTe and Bi₂Te₃.", "With spin–orbit coupling a gap in r²SCAN+rVV10 is usually too narrow, unless the bands are inverted, so it needn't be nearer the real one than the gap without.", "r²SCAN+rVV10 can choose the wrong magnetic order, or give one to a crystal that really has none."], "structure": {"cell": {"a": 4.631, "b": 15.296, "c": 11.795}, "sites": [["Ba", "4c", 0, 0.2421, 0.25], ["Cm", "4a", 0, 0, 0], ["Ag", "4c", 0, 0.5327, 0.25], ["Po", "4c", 0, 0.9178, 0.25], ["Po", "8f", 0, 0.3571, 0.5521]], "relaxed_in": "r²SCAN+rVV10", "starting_structure": "a guess, made by putting other elements into another crystal's structure, with its cell estimated from like compounds, by learned potentials and a fit to DFT's volumes"}, "values": {"filled_shells": {"Ba 5p": {"electrons_per_atom": 6.0, "centre_eV": -13.85, "lower_mark_eV": -14.1, "upper_mark_eV": -13.1}, "Cm 6d": {"electrons_per_atom": 2.0, "centre_eV": -2.98, "lower_mark_eV": -10.7, "upper_mark_eV": -1.2}, "Cm 5f": {"electrons_per_atom": 7.2, "centre_eV": -3.75, "lower_mark_eV": -3.9, "upper_mark_eV": -3.5}, "Ag 4d": {"electrons_per_atom": 9.8, "centre_eV": -4.38, "lower_mark_eV": -4.7, "upper_mark_eV": -2.9}, "Po 6p": {"electrons_per_atom": 4.8, "centre_eV": -2.18, "lower_mark_eV": -4.2, "upper_mark_eV": -0.8}}, "shares_within_0.3_eV_of_the_valence_band_top_percent": {"Po 6p": 78, "Cm 5f": 8, "Ag 4d": 7, "Cm 6d": 3, "Ba 5d": 3, "the rest": 2}, "shares_within_0.3_eV_of_the_conduction_band_bottom_percent": {"Cm 6d": 42, "Ba 5d": 25, "Cm 5f": 21, "Po 6p": 4, "Ag 4d": 1, "the rest": 7}, "shares_of_the_highest_filled_state_percent": {"Po 6p": 81, "Cm 5f": 11, "Ag 4d": 7, "the rest": 2}, "shares_of_the_lowest_empty_state_percent": {"Cm 6d": 55, "Ba 5d": 31, "Po 6p": 4, "Ag 4d": 2, "the rest": 8}}, "ground_state": {"method": "r²SCAN+rVV10", "program": "our DFT code", "energy_above_hull_meV_per_atom": 0, "magnetic_order": "antiferromagnetic"}, "notes_on_the_results": {"notes": ["The highest energy at which Ba 5p holds most of the states is −13.67 eV, and the next band begins 0.45 eV above that."]}, "run_times": {"this_property": ["Our DFT code, r²SCAN+rVV10 single point with density of states, 2 runs (24 atoms, 36 k-points, 280-point k-mesh for the density of states, spin-polarised): 2.4 to 5.7 min each on 16 vCPUs.", "Of these, the runs added for the analysis of the shells (methods run: r²SCAN+rVV10) used 92 vCPU-minutes.", "Of these, the runs added for the analysis of the band edges (methods run: r²SCAN+rVV10) used 38 vCPU-minutes.", "A calculation may also rest on runs that weren't added for it."]}}